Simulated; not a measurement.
{"title": "Be dissolved in orthorhombic MoN", "series": ["Be in conducting nitrides, between the sites", "Be in conducting nitrides, on a metal's site", "Be in conducting nitrides, on a non-metal's site", "Guests in orthorhombic MoN, between the sites", "Guests in orthorhombic MoN, on the Mo site", "Guests in orthorhombic MoN, on the N site"], "method": "Plane-wave PAW DFT in our DFT code, in a neutral periodic cell of the ideal crystal, of fixed size, at 0 K, with no zero-point energy or spin–orbit coupling. The learned potential PET-OMat-S 1.0 proposed starting structures, and gives none of the values. r²SCAN relaxed them with quicker settings: a 2×2×2 k-mesh, a smearing of 0.2 eV, coarser grids, larger cores for a host's late metals, and plane waves that fade out around 390 eV. r²SCAN's energies are single points at those structures, on a 7×7×6 mesh (interpolated from a coarser one) with that cutoff at 510 eV and a search for lower electronic and magnetic states, and are extrapolated from a smearing of 0.1 eV to none. PBEsol, RPBE and optB86b-vdW gave single points on the coarse mesh, with spin only where r²SCAN has moments and with those structures stretched to each one's own lattice, and take r²SCAN's correction for the mesh.", "definitions": "A solution energy is that of putting one guest atom in the crystal, and is positive where that costs energy. The guest comes from hexagonal close-packed Be. A removed host atom goes to a reservoir at either of two limits. Each is where the host meets that pure element (body-centred cubic Mo; N₂ gas) or, if that comes first, where the other element's vacancies cost nothing. Each method has its own limits, which are named as in r²SCAN. These are outer bounds, which ignore antisites, the host's other compounds and any that the guest would form. A relaxation volume is by how much the defect would swell the crystal at a fixed shape (which the bulk modulus also assumes), from the cell's pressure. The strain energy is roughly what that swelling would take off the solution energy, and hasn't been taken off. A route's highest saddle includes the making of any vacancy, and so is its activation energy in equilibrium, along its easiest direction. Routes and sites that aren't listed aren't compared, and may be lower.", "known_errors": "These solution energies haven't been checked against measurements. Interstitials' barriers in compounds haven't been checked against measurements. In compounds, activation energies were on average 51% off the measured ones, and 9 of 10 were too high. That misses our mark for the values. In tests, a final mesh 1.6 times as dense moved 9 solution energies by 0.03 eV on average (0.9% of their size, and 0.06 eV at most). Cells of twice the size moved 15 solution energies by 0.05 eV on average (1.4% of their size, and 0.19 eV at most). VASP in our DFT code's place moved 9 solution energies by 0.01 eV on average (0.3% of their size, and 0.03 eV at most).", "doubts": ["Some of these results are doubtful; see the notes after them."], "host": {"name": "orthorhombic MoN", "structure": "MnP type, a distortion of the NiAs stacking, as a model of the hexagonal δ phase, which is unstable at 0 K in r²SCAN", "space_group": "Pnma (62)", "r²SCAN lattice constants, Å": [5.619, 2.854, 5.016], "r²SCAN bulk modulus, GPa": 355, "supercell": "96 sites, at least 10.24 Å from their images", "formation energy, eV per atom": {"r²SCAN": -0.51, "PBEsol": -0.61, "RPBE": -0.22, "optB86b-vdW": -0.59}, "r²SCAN mean Bader charges, e": {"Mo": 1.48, "N": -1.48}, "r²SCAN chemical potentials, in eV from the pure elements'": {"Mo-rich": {"Mo": 0.0, "N": -1.03}, "N-rich": {"Mo": -1.03, "N": 0.0}}}, "sites": {"on the Mo site": {"solution energy, eV": {"against pure Mo": {"r²SCAN": 0.43, "PBEsol": 0.49, "RPBE": 0.24, "optB86b-vdW": 0.42}, "Mo-rich": {"r²SCAN": 0.43, "PBEsol": 0.49, "RPBE": 0.24, "optB86b-vdW": 0.42}, "N-rich": {"r²SCAN": -0.6, "PBEsol": -0.58, "RPBE": -0.2, "optB86b-vdW": -0.65}}, "agreement": "r²SCAN, PBEsol, RPBE and optB86b-vdW put its value against pure Mo from 0.24 to 0.49 eV, a spread of 58% of r²SCAN's value.", "in r²SCAN": {"guest's nearest atoms' distances, Å": {"N": [1.73, 1.74, 1.79]}, "guest's Bader charge, e": 1.73, "guest's Bader volume, Å³": 1.8, "guest's moment, μB": 0.0, "relaxation volume, Å³": -3.9, "those distances in the perfect crystal, Å": {"N": [2.15, 2.18, 2.18, 2.18, 2.18, 2.22], "Mo": [2.65, 2.65]}, "guest's distance from the site, Å": 0.73, "largest move of a host atom, Å": 0.12, "strain energy of the fixed cell, eV": 0.02, "atoms around the guest (x y z from it, Å)": "N 1.00 1.38 -0.28; N 1.04 -1.37 -0.26; N -1.42 -0.01 -1.09; N -1.64 -1.41 1.42; Mo 2.54 0.06 0.47; N 1.26 0.02 2.26; Mo -0.18 -1.51 -2.11; Mo -0.19 1.50 -2.13; N -1.67 1.44 1.41; Mo -2.92 -0.03 0.44; Mo -0.23 -2.89 0.71; Mo -0.22 2.91 0.71; N 1.26 0.00 -2.81; Mo -0.20 1.51 2.94; Mo -0.19 -1.50 2.96; N -1.50 -2.85 -1.07; N -1.50 2.88 -1.07; Mo 2.61 -1.37 -1.79; Mo 2.60 1.37 -1.81"}}, "on the N site": {"solution energy, eV": {"against pure N": {"r²SCAN": 3.28, "PBEsol": 2.93, "RPBE": 2.21, "optB86b-vdW": 2.95}, "Mo-rich": {"r²SCAN": 2.25, "PBEsol": 1.72, "RPBE": 1.77, "optB86b-vdW": 1.76}, "N-rich": {"r²SCAN": 3.28, "PBEsol": 2.79, "RPBE": 2.21, "optB86b-vdW": 2.83}}, "agreement": "r²SCAN, PBEsol, RPBE and optB86b-vdW put its value against pure N from 2.21 to 3.28 eV, a spread of 33% of r²SCAN's value.", "in r²SCAN": {"guest's nearest atoms' distances, Å": {"Mo": [2.2, 2.22, 2.24, 2.25, 2.25, 2.26]}, "guest's Bader charge, e": 1.23, "guest's Bader volume, Å³": 2.7, "guest's moment, μB": 0.0, "relaxation volume, Å³": 3.7, "those distances in the perfect crystal, Å": {"Mo": [2.15, 2.18, 2.18, 2.18, 2.18, 2.22]}, "guest's distance from the site, Å": 0.05, "largest move of a host atom, Å": 0.12, "strain energy of the fixed cell, eV": 0.02, "atoms around the guest (x y z from it, Å)": "Mo 1.48 -0.04 1.62; Mo 1.47 1.49 -0.73; Mo 1.48 -1.52 -0.73; Mo -1.40 1.43 -1.02; Mo -1.39 -1.45 -1.01; Mo -1.39 -0.09 1.78; N -0.05 2.87 0.00; N 0.12 1.40 2.51; N -0.04 -2.87 0.00; N 0.10 1.43 -2.52; N 0.14 -1.43 2.55; N 0.13 -1.46 -2.53; N -2.66 1.42 0.83; N -2.71 -1.45 0.82; N 2.75 -0.01 -1.69; N -2.85 -0.02 -1.67; N 2.92 1.40 0.81; N 2.96 -1.43 0.83; Mo -1.35 -0.03 -3.22"}}, "added, as an interstitial": {"solution energy, eV": {"r²SCAN": 2.02, "PBEsol": 2.0, "RPBE": 1.97, "optB86b-vdW": 1.95}, "agreement": "r²SCAN, PBEsol, RPBE and optB86b-vdW put it from 1.95 to 2.02 eV, a spread of 3% of r²SCAN's value.", "in r²SCAN": {"form": "The guest lies off the sites, 1.63 Å from the nearest.", "guest's nearest atoms' distances, Å": {"N": [1.65, 1.66, 1.67]}, "guest's Bader charge, e": 1.61, "guest's Bader volume, Å³": 1.4, "guest's moment, μB": 0.0, "relaxation volume, Å³": 6.6, "atoms around the guest (x y z from it, Å)": "N -0.16 -0.01 1.64; N 0.06 1.43 -0.84; N 0.06 -1.47 -0.80; Mo -1.54 -0.06 -1.62; Mo 1.40 1.53 1.00; Mo -1.55 1.54 0.73; Mo -1.54 -1.58 0.74; Mo 1.39 -1.56 1.02; Mo 1.41 -0.07 -1.89; N 2.64 -0.02 0.00; N -2.96 -0.02 -0.03; N -0.15 2.81 1.73; N -0.11 -0.04 -3.36; N -0.16 -2.89 1.72; Mo 1.36 0.03 3.20", "strain energy of the fixed cell, eV": 0.05}}}, "compared": {"Mo-rich": {"lowest of these sites": {"r²SCAN": "Mo site", "PBEsol": "Mo site", "RPBE": "Mo site", "optB86b-vdW": "Mo site"}, "each route's highest saddle over the guest on its lowest site, or in a pair with a vacancy where that lies lower, eV": {"as an interstitial": {"r²SCAN": 5.1, "PBEsol": 4.63, "RPBE": 5.08, "optB86b-vdW": 4.61}, "by Mo vacancies": {"r²SCAN": 3.07, "PBEsol": 3.31, "RPBE": 2.92, "optB86b-vdW": 3.17}}, "such a pair's depth under the lowest site, with its vacancy paid for and with no clusters, eV": {"on Mo sites": {"r²SCAN": 0.13, "PBEsol": -0.04, "RPBE": 0.53, "optB86b-vdW": 0.02}}, "lowest of these routes": {"r²SCAN": "by Mo vacancies", "PBEsol": "by Mo vacancies", "RPBE": "by Mo vacancies", "optB86b-vdW": "by Mo vacancies"}}, "N-rich": {"lowest of these sites": {"r²SCAN": "Mo site", "PBEsol": "Mo site", "RPBE": "Mo site", "optB86b-vdW": "Mo site"}, "each route's highest saddle over the guest on its lowest site, or in a pair with a vacancy where that lies lower, eV": {"as an interstitial": {"r²SCAN": 7.15, "PBEsol": 6.72, "RPBE": 5.96, "optB86b-vdW": 6.76}, "by Mo vacancies": {"r²SCAN": 3.07, "PBEsol": 3.26, "RPBE": 2.92, "optB86b-vdW": 3.17}}, "such a pair's depth under the lowest site, with its vacancy paid for and with no clusters, eV": {"on Mo sites": {"r²SCAN": 1.16, "PBEsol": 1.03, "RPBE": 0.97, "optB86b-vdW": 1.1}}, "lowest of these routes": {"r²SCAN": "by Mo vacancies", "PBEsol": "by Mo vacancies", "RPBE": "by Mo vacancies", "optB86b-vdW": "by Mo vacancies"}}}, "notes_on_the_results": {"doubts": ["With the quicker settings the perfect supercell distorts by itself, and gains 0.07 eV. Its defects may distort it differently, so their energies are uncertain by about that much.", "The route as an interstitial has doubts, which its own record lists.", "The route by Mo vacancies has doubts, which its own record lists."]}, "run_times": ["r²SCAN relaxation of the perfect supercell, in our DFT code (96 atoms): 48 s on 16 vCPUs (AMD EPYC).", "r²SCAN single points at the full cutoff, on the fine mesh with a search for lower electronic states, and on the coarse mesh, in our DFT code (96 atoms): 607 s on 16 vCPUs (AMD EPYC).", "single points in PBEsol, RPBE, optB86b-vdW, in our DFT code (96 atoms): 63 s on 8 vCPUs (AMD EPYC).", "relaxations of a reference crystal or molecule in each functional, in our DFT code, 8 runs (1 to 8 atoms): 6 to 66 s each on 8 vCPUs (AMD EPYC).", "a search for single sites' forms with the learned potential PET-OMat-S 1.0, which only proposes structures, 2 runs (96 atoms): 42 to 71 s each on 4 vCPUs (Intel Xeon).", "r²SCAN relaxations of one site, in our DFT code, 2 runs (96 atoms): 121 to 349 s each on 8 vCPUs (AMD EPYC 9755).", "r²SCAN single points at the full cutoff, on the fine mesh with a search for lower electronic states, and on the coarse mesh, in our DFT code, 6 runs (96 to 97 atoms): 30 to 40 s each on one H100.", "single points in PBEsol, RPBE, optB86b-vdW, in our DFT code, 3 runs (96 to 97 atoms): 10 to 20 s each on one H100.", "a search for forms and paths with the learned potential PET-OMat-S 1.0, which only proposes structures (97 atoms): 1,160 s on 8 vCPUs (AMD EPYC).", "a stretch of the search for the lowest path, which is many r²SCAN relaxations and elastic bands, in our DFT code, 2 runs (97 atoms): 119 to 130 s each on one H100.", "a search for forms and paths with the learned potential PET-MAD-S 1.6, which only proposes structures (97 atoms): 1,076 s on 8 vCPUs (AMD EPYC)."]}